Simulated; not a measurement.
{"formula": "Ba2Mg3AuSn4", "space_group": "P-4m2", "property": "orbital make-up of the electronic states", "method": {"name": "r²SCAN, with Löwdin's projections of the states", "program": "our DFT code", "known_error": "In our tests on 61 crystals, our DFT code and VASP agreed within 0.05 eV on a centre and 1 point on a share nine times in ten, but another choice of orbitals often changes a share by 10 to 60% of itself, and typically moves a centre by 0.1 eV, or by 0.3 for an early metal's d and 0.7 for a metal's p."}, "notes": ["Our DFT code projects the states on free atoms' orbitals, made orthogonal by Löwdin's method, and our own script averages over energy, so counts and shares are approximate.", "A shell's centre is the mean energy of the middle 80% of its filled states, over all its element's atoms, and its marks are the means around their 10% and 90% points. Its count includes its share of the bonds, so a formally empty shell has one too.", "Energies are from the Fermi level, and states are counted down to −12 eV, or −17 for Ba 5p, Sn 5s and Sn 5p. A shell may have gaps between its marks, so its centre is a mean and needn't be a level. Weight in a distant band can pull a mark far out, and the centre too.", "Densities of states are of both spins, and are converged to about 5%, except beside narrow peaks and in dips. Those at the Fermi level are averaged over about 0.1 eV, so beside a steep edge they take in its tail.", "The rest of the states lies in shells that aren't named, such as most elements' outer s, or in no orbital, as between the atoms. Most metals' empty p shells aren't projected on, so their neighbours' counts and shares take in part of that weight.", "The empty d shell of Ba is projected on for the shares, and not for the counts.", "The d shell of Ba is wide enough to take in part of the neighbours' states, so its weight at the Fermi level can be too high.", "These states are calculated without spin–orbit coupling, which would split Au 5d, Ba 5p and Sn 5p."], "values": {"filled_shells": {"Ba 5p": {"electrons_per_atom": 6.0, "centre_eV": -13.82, "lower_mark_eV": -13.9, "upper_mark_eV": -13.7}, "Au 5d": {"electrons_per_atom": 9.7, "centre_eV": -4.32, "lower_mark_eV": -4.8, "upper_mark_eV": -3.1}, "Sn 5s": {"electrons_per_atom": 1.7, "centre_eV": -7.18, "lower_mark_eV": -8.7, "upper_mark_eV": -3.0}, "Sn 5p": {"electrons_per_atom": 3.7, "centre_eV": -2.07, "lower_mark_eV": -5.0, "upper_mark_eV": -0.5}}, "states_at_the_fermi_level_per_eV_per_atom": 0.32, "mean_states_per_eV_per_atom_in_ranges_from_the_fermi_level": {"−1.5 to 0 eV": 0.55, "−0.3 to 0 eV": 0.39, "0 to 0.3 eV": 0.25, "0 to 1.5 eV": 0.21}, "shares_at_the_fermi_level_percent": {"Sn 5p": 64, "Ba 5d": 18, "Au 5d": 5, "Sn 5s": 3, "the rest": 10}, "states_at_the_fermi_level_per_eV_per_atom_of_its_element": {"Ba 5d": 0.28, "Au 5d": 0.16, "Sn 5s": 0.027, "Sn 5p": 0.51}}, "structure": {"cell": {"a": 4.845, "c": 12.045}, "sites": [["Ba", "2g", 0, 0.5, 0.2407], ["Mg", "1a", 0, 0, 0], ["Mg", "2g", 0, 0.5, 0.637], ["Au", "1b", 0.5, 0.5, 0], ["Sn", "1c", 0.5, 0.5, 0.5], ["Sn", "1d", 0, 0, 0.5], ["Sn", "2g", 0, 0.5, 0.8717]], "relaxed_in": "r²SCAN", "starting_structure": "a calculated one from the Alexandria database"}, "ground_state": {"method": "r²SCAN", "program": "our DFT code", "energy_above_hull_meV_per_atom": 84, "magnetic_order": "none"}, "notes_on_the_results": {"notes": ["Within 1.5 eV of the Fermi level the density of states, per eV and atom and averaged over about 0.1 eV, is highest (0.68) at −1.05 eV. It stays above half of that from −2.73 to −0.08 eV, which reaches beyond those 1.5 eV. Within 1.5 eV of the Fermi level it is lowest (0.15) at +0.85 eV."]}, "run_times": {"this_property": ["Our DFT code, r²SCAN single point with density of states, 2 runs (10 atoms, 192 k-points, 1,176-point k-mesh for the density of states): 38 to 39 s each on 16 vCPUs (AMD EPYC).", "Of these, the runs added for the analysis of the shells (methods run: r²SCAN) used 10 vCPU-minutes.", "Of these, the runs added for the analysis of the Fermi level (methods run: r²SCAN) used 10 vCPU-minutes.", "A calculation may also rest on runs that weren't added for it."]}}